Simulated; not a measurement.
{"material": "amorphous SiO₂ on Si₃Ge", "family": "amorphous insulators on silicon, germanium and other cubic channels", "design": {"channel": "Si3Ge", "host": "Si", "guest": null, "share": 0.4, "nitrogen": 0}, "what": "one periodic stack of amorphous SiO₂ and Si₃Ge(001), with two interfaces", "formula": "Ge24O104Si108", "method": "A stack is periodic, with two abrupt interfaces on Si₃Ge(001), and has no native oxide, interlayer, hydrogen or fixed charge. The insulator has just enough extra anions to take the electrons of the faces' cut bonds. The channel is an unstrained, ordered cell of eight atoms, and not a random alloy. The insulator was melted and quenched between the faces by the learned potential PET-MAD, with every mass set to 25 u, under restraints that keep the channel whole, its back bonds free of anions, the anions apart and the film unpolarised. Then r²SCAN relaxed it for up to about eight steps at one k-point, with the channel's inner planes held, and lined up the two sides by the potentials at their atoms. The insulator's edges are medians over 6 cells of the glass alone, which PET-MAD quenched and r²SCAN relaxed. They are from PBE0 with 1/ε∞ of exact exchange, in one snapshot of PET-MAD's zero-point and 300 K vibrations. The channel's edges are HSE06's at r²SCAN's lattice, with the valence edge raised as spin–orbit coupling raises r²SCAN's. The code is our DFT code, but for the channel's lattice and spin–orbit shift and the glass's ε∞, which are VASP's.", "check_against_measurements": {"summary": "This method failed its check, against internal photoemission from one group on 12 channels and photoemission from seven groups on silicon. Between channels, a change in the insulator's conduction edge over the channel's valence edge was 0.68 eV off (root mean square), where 0.5 was allowed and predicting no change gives 0.70. A change of insulator was 0.69 eV off for electrons, against 0.64, and 0.87 for holes, against 0.92. Without silica, both were about twice as far off as predicting no change. Against internal photoemission, the conduction edges of insulators other than silica lay 0.5 eV too low on silicon, on average, and 0.5 eV too high on germanium. Barriers for holes were 0.7 eV too high on average, and Al₂O₃'s and HfO₂'s on silicon 0.9 to 2.3 eV too high. Nine of the alloy channels weren't compared, SiGe among them. The channel's gap, which the barrier for electrons subtracts, is unchecked, as are the density, the permittivity and the bonds.", "properties": {}}, "caveats": ["The potential feels no long-range field, and it sets where the ions near the interface end up, and so the interface's dipole. Melting eight pairs again in r²SCAN moved their mean barriers by up to 0.7 eV, and the standard errors leave that out.", "A stack has a gap if r²SCAN gives it over 0.3 eV at its one k-point. The others are averaged in, and the mean is unsound if they are the majority.", "By our own rule, a cell is partly crystallised if its cations' strongest Bragg peak is over half a perfect crystal's. Glassy ones have 0.15 to 0.4 of it, and some lie between.", "The hybrid's gaps of these glasses can miss those of real films by about 2 eV either way. Silica's is 9.9 eV against a measured 8.9 (Afanas'ev and Stesmans, 2000)."], "against_photoemission": "This very pair wasn't compared. In the check's SiO₂ on Si, the insulator's conduction edge over the channel's valence edge is 0.11 eV below the median of 3 series of measurements (whose values span 0.2 eV), and the barrier for holes is 1.13 eV above the median of 5 series of measurements (whose values span 0.5 eV). This design may miss by another amount.", "this_stack": {"electron_barrier_ev": 3.764, "hole_barrier_ev": 5.15, "r2scan_gap_at_one_k_point_ev": 0.139}, "mean_of_all_stacks": {"electron_barrier_ev": 3.341, "hole_barrier_ev": 5.574, "percent_with_a_gap": 80.0}, "partly_crystallised": false, "strongest_bragg_peak_of_the_cations": 0.217, "mean_atom_of_the_channel_faces": {"bonds_to_insulator_anions": 2.125, "bonds_to_insulator_cations": 0.0, "bonds_along_the_face": 0.0, "share_with_under_four_bonds": 0.0}, "largest_force_left_ev_angstrom": 0.097, "quench_ps": 13.8, "structure_from_learned_potential": {"lattice_angstrom": [[10.99, 0.0, 0.0], [0.0, 10.99, 0.0], [0.0, 0.0, 32.725]], "sites_fractional": [["Si", 0.9896, 0.0537, 0.4323], ["Si", 0.2193, 0.2263, 0.4247], ["Si", 0.9841, 0.4856, 0.4203], ["Si", 0.2881, 0.7798, 0.4231], ["Si", 0.5018, 0.9775, 0.4265], ["Si", 0.7813, 0.2853, 0.4137], ["Si", 0.515, 0.4955, 0.4126], ["Si", 0.7051, 0.7087, 0.4291], ["Ge", 0.1303, 0.3772, 0.3802], ["Si", 0.3761, 0.1193, 0.3847], ["Ge", 0.1243, 0.8818, 0.3826], ["Si", 0.3796, 0.6302, 0.3789], ["Ge", 0.6311, 0.371, 0.371], ["Si", 0.8855, 0.1336, 0.375], ["Ge", 0.6261, 0.8644, 0.3816], ["Si", 0.8733, 0.6333, 0.3839], ["Si", 0.0074, 0.2557, 0.3346], ["Ge", 0.2527, 0.0002, 0.3373], ["Si", 0.001, 0.7527, 0.339], ["Ge", 0.2526, 0.5054, 0.3367], ["Si", 0.494, 0.2416, 0.3369], ["Ge", 0.7524, 0.9997, 0.338], ["Si", 0.5014, 0.7496, 0.3356], ["Ge", 0.7583, 0.5101, 0.335], ["Si", 0.1236, 0.1264, 0.2939], ["Si", 0.3764, 0.3736, 0.2939], ["Si", 0.1236, 0.6264, 0.2939], ["Si", 0.3764, 0.8736, 0.2939], ["Si", 0.6236, 0.1264, 0.2939], ["Si", 0.8764, 0.3736, 0.2939], ["Si", 0.6236, 0.6264, 0.2939], ["Si", 0.8764, 0.8736, 0.2939], ["Si", 0.9986, 0.0014, 0.2528], ["Si", 0.2514, 0.2486, 0.2528], ["Si", 0.9986, 0.5014, 0.2528], ["Si", 0.2514, 0.7486, 0.2528], ["Si", 0.4986, 0.0014, 0.2528], ["Si", 0.7514, 0.2486, 0.2528], ["Si", 0.4986, 0.5014, 0.2528], ["Si", 0.7514, 0.7486, 0.2528], ["Ge", 0.1236, 0.3736, 0.2108], ["Si", 0.3764, 0.1264, 0.2108], ["Ge", 0.1236, 0.8736, 0.2108], ["Si", 0.3764, 0.6264, 0.2108], ["Ge", 0.6236, 0.3736, 0.2108], ["Si", 0.8764, 0.1264, 0.2108], ["Ge", 0.6236, 0.8736, 0.2108], ["Si", 0.8764, 0.6264, 0.2108], ["Si", 0.9986, 0.2486, 0.1679], ["Ge", 0.2514, 0.0014, 0.1679], ["Si", 0.9986, 0.7486, 0.1679], ["Ge", 0.2514, 0.5014, 0.1679], ["Si", 0.4986, 0.2486, 0.1679], ["Ge", 0.7514, 0.0014, 0.1679], ["Si", 0.4986, 0.7486, 0.1679], ["Ge", 0.7514, 0.5014, 0.1679], ["Si", 0.1236, 0.1264, 0.1259], ["Si", 0.3764, 0.3736, 0.1259], ["Si", 0.1236, 0.6264, 0.1259], ["Si", 0.3764, 0.8736, 0.1259], ["Si", 0.6236, 0.1264, 0.1259], ["Si", 0.8764, 0.3736, 0.1259], ["Si", 0.6236, 0.6264, 0.1259], ["Si", 0.8764, 0.8736, 0.1259], ["Si", 0.0082, 0.9933, 0.0846], ["Si", 0.2501, 0.2526, 0.0835], ["Si", 0.9971, 0.5055, 0.0849], ["Si", 0.2505, 0.7454, 0.0794], ["Si", 0.4969, 0.0014, 0.0894], ["Si", 0.7461, 0.2532, 0.0864], ["Si", 0.501, 0.5002, 0.0833], ["Si", 0.7535, 0.7434, 0.0865], ["Ge", 0.1167, 0.3774, 0.041], ["Si", 0.3889, 0.1275, 0.047], ["Ge", 0.1066, 0.8608, 0.0333], ["Si", 0.3946, 0.6286, 0.0372], ["Ge", 0.6179, 0.3657, 0.0398], ["Si", 0.8845, 0.1322, 0.051], ["Ge", 0.6124, 0.8659, 0.0512], ["Si", 0.8914, 0.6445, 0.0436], ["Si", 0.9595, 0.2722, 0.0034], ["Ge", 0.2685, 0.9965, 0.0048], ["Si", 0.9463, 0.8037, 0.976], ["Ge", 0.2759, 0.4773, 0.9991], ["Si", 0.5438, 0.1904, 0.999], ["Ge", 0.7526, 0.9957, 0.0191], ["Si", 0.4921, 0.7986, 0.9949], ["Ge", 0.7672, 0.4999, 0.0084], ["O", 0.0757, 0.0625, 0.7296], ["Si", 0.9784, 0.6115, 0.7273], ["Si", 0.9053, 0.9527, 0.9038], ["O", 0.2545, 0.0962, 0.9616], ["Si", 0.1193, 0.6459, 0.4868], ["Si", 0.8008, 0.6161, 0.9253], ["Si", 0.5223, 0.2642, 0.5632], ["O", 0.0013, 0.5855, 0.6798], ["O", 0.6684, 0.4585, 0.6993], ["O", 0.1798, 0.9293, 0.5302], ["O", 0.3111, 0.3275, 0.9808], ["O", 0.3595, 0.8755, 0.8426], ["Si", 0.7752, 0.1447, 0.5704], ["O", 0.8657, 0.5766, 0.6153], ["O", 0.0695, 0.9608, 0.4608], ["O", 0.4984, 0.2547, 0.5134], ["Si", 0.641, 0.6924, 0.5219], ["Si", 0.9956, 0.5315, 0.6343], ["Si", 0.0337, 0.8506, 0.8341], ["O", 0.3441, 0.582, 0.5786], ["O", 0.6466, 0.3914, 0.8627], ["Si", 0.9556, 0.2204, 0.9127], ["Si", 0.2696, 0.7678, 0.8539], ["Si", 0.2493, 0.8497, 0.6936], ["O", 0.8135, 0.281, 0.6671], ["O", 0.7157, 0.5529, 0.9601], ["Si", 0.7286, 0.0959, 0.4741], ["Si", 0.5581, 0.0915, 0.6956], ["Si", 0.7934, 0.3984, 0.8667], ["O", 0.9913, 0.8973, 0.9402], ["O", 0.0616, 0.9717, 0.5973], ["O", 0.2364, 0.7001, 0.462], ["O", 0.443, 0.4428, 0.8165], ["O", 0.2057, 0.7746, 0.5872], ["O", 0.2491, 0.6789, 0.8146], ["O", 0.0496, 0.5405, 0.4614], ["Si", 0.4322, 0.0552, 0.6116], ["O", 0.1588, 0.5975, 0.5309], ["O", 0.8091, 0.0129, 0.5912], ["O", 0.0244, 0.1598, 0.6566], ["O", 0.4407, 0.2395, 0.7801], ["O", 0.0949, 0.493, 0.8149], ["Si", 0.6257, 0.6888, 0.7942], ["Si", 0.8884, 0.3727, 0.7734], ["O", 0.0704, 0.3046, 0.9021], ["O", 0.4588, 0.7595, 0.6194], ["O", 0.6164, 0.5902, 0.4301], ["O", 0.5708, 0.8951, 0.8776], ["O", 0.5474, 0.9698, 0.5992], ["Si", 0.1581, 0.9886, 0.7628], ["O", 0.3753, 0.8833, 0.9874], ["O", 0.114, 0.6184, 0.7479], ["O", 0.2336, 0.4654, 0.8828], ["Si", 0.9284, 0.9337, 0.5792], ["Si", 0.4089, 0.7296, 0.6647], ["Si", 0.1376, 0.3626, 0.7961], ["O", 0.7568, 0.6467, 0.5487], ["O", 0.0863, 0.1698, 0.4377], ["O", 0.4591, 0.089, 0.6588], ["O", 0.351, 0.4387, 0.5158], ["O", 0.5758, 0.8036, 0.5463], ["O", 0.8509, 0.9125, 0.7487], ["O", 0.3043, 0.2456, 0.9023], ["O", 0.1853, 0.2782, 0.8334], ["Si", 0.5499, 0.5326, 0.7161], ["Si", 0.4358, 0.5099, 0.5487], ["Si", 0.2044, 0.6319, 0.5764], ["O", 0.4004, 0.8603, 0.6904], ["Si", 0.93, 0.2595, 0.6373], ["O", 0.6808, 0.0101, 0.6894], ["O", 0.9145, 0.8813, 0.8606], ["O", 0.6016, 0.0208, 0.4627], ["O", 0.8708, 0.3834, 0.9921], ["Si", 0.5696, 0.8248, 0.5955], ["O", 0.6036, 0.2303, 0.7005], ["O", 0.5356, 0.5878, 0.5223], ["O", 0.02, 0.3032, 0.7742], ["O", 0.0276, 0.7572, 0.4959], ["O", 0.8834, 0.2275, 0.5907], ["O", 0.8407, 0.5206, 0.8902], ["O", 0.4954, 0.0417, 0.8163], ["Si", 0.5385, 0.4851, 0.8515], ["O", 0.8262, 0.8669, 0.9954], ["O", 0.0774, 0.9551, 0.8024], ["O", 0.9064, 0.4993, 0.7494], ["O", 0.5558, 0.816, 0.8007], ["O", 0.9699, 0.1953, 0.9616], ["O", 0.4799, 0.1955, 0.9542], ["O", 0.4226, 0.1798, 0.5855], ["Si", 0.1916, 0.9184, 0.58], ["O", 0.4863, 0.6165, 0.6817], ["Si", 0.0446, 0.0334, 0.6816], ["O", 0.8348, 0.287, 0.8962], ["O", 0.7867, 0.2992, 0.7474], ["O", 0.4552, 0.4335, 0.7334], ["Si", 0.6565, 0.8458, 0.9135], ["O", 0.6973, 0.7402, 0.4784], ["O", 0.9553, 0.0866, 0.8933], ["O", 0.2535, 0.3843, 0.7671], ["O", 0.8772, 0.3867, 0.4326], ["O", 0.0024, 0.3855, 0.635], ["O", 0.5083, 0.4071, 0.5751], ["O", 0.7113, 0.2284, 0.4532], ["Si", 0.1991, 0.3233, 0.8799], ["O", 0.7675, 0.7145, 0.7861], ["Si", 0.4231, 0.096, 0.7771], ["Si", 0.7954, 0.9263, 0.7014], ["O", 0.2905, 0.257, 0.4676], ["Si", 0.4032, 0.3348, 0.4856], ["O", 0.8473, 0.3892, 0.8208], ["O", 0.8534, 0.0373, 0.4552], ["O", 0.2057, 0.8627, 0.7409], ["O", 0.6024, 0.6082, 0.8348], ["O", 0.2586, 0.7146, 0.6709], ["Si", 0.3298, 0.5522, 0.9058], ["O", 0.6569, 0.0997, 0.9907], ["O", 0.6924, 0.7642, 0.6146], ["O", 0.757, 0.1194, 0.5219], ["Si", 0.838, 0.7607, 0.7452], ["O", 0.3948, 0.8766, 0.4405], ["O", 0.9131, 0.7922, 0.5903], ["O", 0.5782, 0.6196, 0.7543], ["O", 0.3239, 0.6915, 0.8912], ["O", 0.3051, 0.9872, 0.6008], ["O", 0.142, 0.8282, 0.867], ["O", 0.6504, 0.2156, 0.5814], ["O", 0.1132, 0.5703, 0.6083], ["Si", 0.3336, 0.2156, 0.9494], ["Si", 0.8058, 0.6924, 0.593], ["O", 0.7239, 0.7203, 0.9021], ["O", 0.7574, 0.7808, 0.7016], ["O", 0.4903, 0.0482, 0.7366], ["O", 0.4678, 0.4033, 0.448], ["O", 0.4657, 0.5051, 0.8943], ["O", 0.2787, 0.0637, 0.7762], ["O", 0.9156, 0.9621, 0.6748], ["O", 0.2916, 0.5596, 0.9532], ["O", 0.9161, 0.6792, 0.9498], ["O", 0.7636, 0.948, 0.9189], ["O", 0.1617, 0.9459, 0.6694], ["Si", 0.056, 0.8995, 0.5044], ["Si", 0.399, 0.3771, 0.7744], ["O", 0.577, 0.8119, 0.9545], ["Si", 0.7199, 0.319, 0.7031], ["O", 0.0139, 0.7216, 0.8109], ["Si", 0.1212, 0.6276, 0.7969], ["Si", 0.5001, 0.9062, 0.8346], ["O", 0.9413, 0.949, 0.5302]]}, "structure_after_r2scan": {"lattice_angstrom": [[10.99, 0.0, 0.0], [0.0, 10.99, 0.0], [0.0, 0.0, 32.725]], "sites_fractional": [["Si", 0.9716, 0.0707, 0.4329], ["Si", 0.2126, 0.2281, 0.4246], ["Si", 0.9797, 0.4829, 0.4185], ["Si", 0.2948, 0.7712, 0.4244], ["Si", 0.4953, 0.9796, 0.4262], ["Si", 0.7736, 0.2884, 0.4118], ["Si", 0.5146, 0.4959, 0.4121], ["Si", 0.7002, 0.7099, 0.4286], ["Ge", 0.1267, 0.3766, 0.3795], ["Si", 0.3718, 0.1224, 0.3863], ["Ge", 0.145, 0.8577, 0.3782], ["Si", 0.3802, 0.6287, 0.3777], ["Ge", 0.6267, 0.3735, 0.3688], ["Si", 0.8801, 0.1343, 0.3734], ["Ge", 0.6228, 0.8663, 0.3823], ["Si", 0.869, 0.634, 0.3851], ["Si", 0.0064, 0.2547, 0.334], ["Ge", 0.2543, 0.0042, 0.3377], ["Si", 0.9953, 0.7484, 0.339], ["Ge", 0.2513, 0.5037, 0.3362], ["Si", 0.4912, 0.2402, 0.3363], ["Ge", 0.7493, 0.9974, 0.3373], ["Si", 0.5016, 0.7506, 0.3354], ["Ge", 0.7587, 0.5121, 0.3344], ["Si", 0.1236, 0.1264, 0.2939], ["Si", 0.3764, 0.3736, 0.2939], ["Si", 0.1236, 0.6264, 0.2939], ["Si", 0.3764, 0.8736, 0.2939], ["Si", 0.6236, 0.1264, 0.2939], ["Si", 0.8764, 0.3736, 0.2939], ["Si", 0.6236, 0.6264, 0.2939], ["Si", 0.8764, 0.8736, 0.2939], ["Si", 0.9986, 0.0014, 0.2528], ["Si", 0.2514, 0.2486, 0.2528], ["Si", 0.9986, 0.5014, 0.2528], ["Si", 0.2514, 0.7486, 0.2528], ["Si", 0.4986, 0.0014, 0.2528], ["Si", 0.7514, 0.2486, 0.2528], ["Si", 0.4986, 0.5014, 0.2528], ["Si", 0.7514, 0.7486, 0.2528], ["Ge", 0.1236, 0.3736, 0.2108], ["Si", 0.3764, 0.1264, 0.2108], ["Ge", 0.1236, 0.8736, 0.2108], ["Si", 0.3764, 0.6264, 0.2108], ["Ge", 0.6236, 0.3736, 0.2108], ["Si", 0.8764, 0.1264, 0.2108], ["Ge", 0.6236, 0.8736, 0.2108], ["Si", 0.8764, 0.6264, 0.2108], ["Si", 0.9986, 0.2486, 0.1679], ["Ge", 0.2514, 0.0014, 0.1679], ["Si", 0.9986, 0.7486, 0.1679], ["Ge", 0.2514, 0.5014, 0.1679], ["Si", 0.4986, 0.2486, 0.1679], ["Ge", 0.7514, 0.0014, 0.1679], ["Si", 0.4986, 0.7486, 0.1679], ["Ge", 0.7514, 0.5014, 0.1679], ["Si", 0.1236, 0.1264, 0.1259], ["Si", 0.3764, 0.3736, 0.1259], ["Si", 0.1236, 0.6264, 0.1259], ["Si", 0.3764, 0.8736, 0.1259], ["Si", 0.6236, 0.1264, 0.1259], ["Si", 0.8764, 0.3736, 0.1259], ["Si", 0.6236, 0.6264, 0.1259], ["Si", 0.8764, 0.8736, 0.1259], ["Si", 0.0046, 0.9962, 0.0839], ["Si", 0.2492, 0.2542, 0.0837], ["Si", 0.9952, 0.5043, 0.0851], ["Si", 0.2458, 0.7488, 0.0782], ["Si", 0.4961, 0.0023, 0.0894], ["Si", 0.7421, 0.2575, 0.0864], ["Si", 0.499, 0.5027, 0.0825], ["Si", 0.7521, 0.7445, 0.0866], ["Ge", 0.1135, 0.3753, 0.0403], ["Si", 0.3898, 0.1317, 0.0473], ["Ge", 0.1014, 0.8691, 0.0302], ["Si", 0.3923, 0.6355, 0.0366], ["Ge", 0.6175, 0.3715, 0.0379], ["Si", 0.8801, 0.1367, 0.0514], ["Ge", 0.6125, 0.8691, 0.0502], ["Si", 0.8937, 0.6486, 0.0443], ["Si", 0.9504, 0.276, 0.0031], ["Ge", 0.265, 0.0076, 0.0056], ["Si", 0.9462, 0.8242, 0.9731], ["Ge", 0.2689, 0.4855, 0.0015], ["Si", 0.5407, 0.1959, 0.9987], ["Ge", 0.749, 0.0033, 0.0185], ["Si", 0.4855, 0.8088, 0.9951], ["Ge", 0.7685, 0.5091, 0.0086], ["O", 0.0571, 0.0735, 0.7264], ["Si", 0.9636, 0.6136, 0.7269], ["Si", 0.8916, 0.9728, 0.9014], ["O", 0.2467, 0.1121, 0.9633], ["Si", 0.1134, 0.6421, 0.4846], ["Si", 0.7985, 0.634, 0.9254], ["Si", 0.5043, 0.2725, 0.5638], ["O", 0.992, 0.6002, 0.679], ["O", 0.6375, 0.4648, 0.7018], ["O", 0.1621, 0.9356, 0.5223], ["O", 0.322, 0.3412, 0.9831], ["O", 0.3568, 0.8617, 0.8373], ["Si", 0.757, 0.1576, 0.57], ["O", 0.8499, 0.5898, 0.6158], ["O", 0.0411, 0.95, 0.4505], ["O", 0.4864, 0.2625, 0.5137], ["Si", 0.627, 0.6999, 0.5211], ["Si", 0.9798, 0.543, 0.6341], ["Si", 0.0158, 0.865, 0.832], ["O", 0.3271, 0.5904, 0.577], ["O", 0.6296, 0.4177, 0.8654], ["Si", 0.937, 0.2352, 0.9133], ["Si", 0.2523, 0.7753, 0.8533], ["Si", 0.2259, 0.859, 0.6894], ["O", 0.7911, 0.2967, 0.6677], ["O", 0.7182, 0.5669, 0.9602], ["Si", 0.7115, 0.1118, 0.4741], ["Si", 0.5357, 0.0937, 0.6947], ["Si", 0.7771, 0.4201, 0.867], ["O", 0.9829, 0.9189, 0.9362], ["O", 0.046, 0.9838, 0.5893], ["O", 0.2362, 0.6955, 0.4624], ["O", 0.4247, 0.4448, 0.8183], ["O", 0.1861, 0.7832, 0.5806], ["O", 0.2259, 0.6777, 0.8167], ["O", 0.0507, 0.5338, 0.459], ["Si", 0.4119, 0.0619, 0.6096], ["O", 0.1419, 0.596, 0.5297], ["O", 0.7966, 0.0219, 0.5858], ["O", 0.9986, 0.1679, 0.6545], ["O", 0.4179, 0.2463, 0.7775], ["O", 0.0627, 0.4987, 0.8159], ["Si", 0.6041, 0.7001, 0.7922], ["Si", 0.8653, 0.3784, 0.7736], ["O", 0.0563, 0.3189, 0.9084], ["O", 0.4428, 0.7664, 0.6174], ["O", 0.6168, 0.5874, 0.4303], ["O", 0.5575, 0.9062, 0.8773], ["O", 0.5286, 0.9789, 0.5968], ["Si", 0.1368, 0.9966, 0.7595], ["O", 0.3682, 0.8923, 0.9865], ["O", 0.0948, 0.6252, 0.7496], ["O", 0.2123, 0.4792, 0.8819], ["Si", 0.9132, 0.9408, 0.5728], ["Si", 0.387, 0.7365, 0.6621], ["Si", 0.1103, 0.3664, 0.8001], ["O", 0.7412, 0.6533, 0.5483], ["O", 0.0819, 0.1705, 0.4405], ["O", 0.437, 0.0917, 0.6573], ["O", 0.3392, 0.4476, 0.5139], ["O", 0.5612, 0.812, 0.5446], ["O", 0.8264, 0.9109, 0.7473], ["O", 0.2928, 0.2654, 0.905], ["O", 0.1572, 0.2853, 0.8381], ["Si", 0.5186, 0.5428, 0.7168], ["Si", 0.4208, 0.5185, 0.5478], ["Si", 0.1869, 0.6383, 0.5745], ["O", 0.3776, 0.8676, 0.6872], ["Si", 0.9066, 0.2731, 0.6378], ["O", 0.6566, 0.0084, 0.6882], ["O", 0.8986, 0.8992, 0.8585], ["O", 0.5904, 0.0284, 0.4629], ["O", 0.8743, 0.3957, 0.991], ["Si", 0.5529, 0.8342, 0.5938], ["O", 0.5833, 0.2323, 0.6989], ["O", 0.521, 0.5958, 0.5214], ["O", 0.9941, 0.3044, 0.7777], ["O", 0.0198, 0.7538, 0.4893], ["O", 0.8604, 0.2426, 0.5912], ["O", 0.8337, 0.5408, 0.8885], ["O", 0.4712, 0.0509, 0.8164], ["Si", 0.5152, 0.5014, 0.8528], ["O", 0.8213, 0.8791, 0.9917], ["O", 0.0498, 0.9633, 0.7972], ["O", 0.8926, 0.495, 0.7446], ["O", 0.5638, 0.8393, 0.7989], ["O", 0.9419, 0.1963, 0.9613], ["O", 0.4755, 0.1998, 0.9537], ["O", 0.4017, 0.1894, 0.585], ["Si", 0.1748, 0.927, 0.5728], ["O", 0.4591, 0.6204, 0.6795], ["Si", 0.0217, 0.042, 0.6793], ["O", 0.821, 0.307, 0.8951], ["O", 0.7614, 0.3052, 0.748], ["O", 0.4227, 0.4474, 0.7353], ["Si", 0.6468, 0.8604, 0.9134], ["O", 0.6842, 0.7463, 0.4775], ["O", 0.9381, 0.1073, 0.8896], ["O", 0.2271, 0.3887, 0.7714], ["O", 0.8736, 0.3838, 0.4313], ["O", 0.9827, 0.3971, 0.6356], ["O", 0.4915, 0.416, 0.5748], ["O", 0.6921, 0.2384, 0.4498], ["Si", 0.1811, 0.3362, 0.8837], ["O", 0.7476, 0.7003, 0.7813], ["Si", 0.4012, 0.1024, 0.7765], ["Si", 0.7737, 0.9268, 0.6999], ["O", 0.2823, 0.2636, 0.467], ["Si", 0.3938, 0.3422, 0.4851], ["O", 0.8191, 0.4093, 0.8193], ["O", 0.8412, 0.06, 0.4575], ["O", 0.1816, 0.8711, 0.7365], ["O", 0.5696, 0.6256, 0.8329], ["O", 0.2358, 0.7248, 0.6658], ["Si", 0.3032, 0.5663, 0.9074], ["O", 0.6537, 0.1053, 0.9895], ["O", 0.6772, 0.7771, 0.6129], ["O", 0.7394, 0.1428, 0.5212], ["Si", 0.8181, 0.7593, 0.7427], ["O", 0.3919, 0.8754, 0.4413], ["O", 0.8977, 0.8018, 0.5868], ["O", 0.5421, 0.6409, 0.7523], ["O", 0.29, 0.7067, 0.8942], ["O", 0.2879, 0.9929, 0.5948], ["O", 0.1317, 0.854, 0.8621], ["O", 0.6296, 0.2201, 0.5826], ["O", 0.0956, 0.5794, 0.6068], ["Si", 0.3301, 0.2286, 0.9512], ["Si", 0.7901, 0.7031, 0.5921], ["O", 0.7177, 0.7364, 0.9022], ["O", 0.7431, 0.7796, 0.6979], ["O", 0.4681, 0.0527, 0.7359], ["O", 0.4611, 0.4065, 0.447], ["O", 0.441, 0.5268, 0.8947], ["O", 0.257, 0.0686, 0.7746], ["O", 0.8931, 0.9687, 0.6738], ["O", 0.2634, 0.5644, 0.9543], ["O", 0.9175, 0.6974, 0.9475], ["O", 0.7507, 0.9664, 0.9169], ["O", 0.1376, 0.955, 0.6649], ["Si", 0.0391, 0.8975, 0.4969], ["Si", 0.3736, 0.3843, 0.7765], ["O", 0.5687, 0.8257, 0.9541], ["Si", 0.6944, 0.3267, 0.704], ["O", 0.9936, 0.7315, 0.8118], ["Si", 0.0969, 0.6324, 0.7991], ["Si", 0.4915, 0.915, 0.8337], ["O", 0.9237, 0.9441, 0.5232]]}, "definitions": "The barrier for holes is the channel's valence edge less the insulator's, and that for electrons is the insulator's conduction edge less the channel's. By our own rule, the glass's valence edge passes over one filled level for every 20 anions, which in oxides usually puts it 0.2 to 0.7 eV under the highest, and with nitrogen can put it further. Its conduction edge passes over up to as many empty levels that are spread over fewer than ten atoms.", "run_times": ["r²SCAN and HSE06 on the channel's crystal in our DFT code (8 atoms): 120 s on 16 vCPUs (Intel Xeon).", "melt, quench and vibrations of the glass with PET-MAD, 6 runs (117 atoms): 2,438 to 2,602 s each on 4 vCPUs (AMD EPYC).", "r²SCAN relaxation of the glass in our DFT code, 6 runs (117 atoms): 114 to 294 s each on 16 vCPUs (AMD EPYC, Intel Xeon).", "levels of the glass in our DFT code, once with HSE06 and twice with dielectric-dependent PBE0, 6 runs (117 atoms): 205 to 374 s each on 16 vCPUs (AMD EPYC, Intel Xeon).", "melt and quench of the insulator on the channel with PET-MAD, 10 runs (236 atoms): 714 to 3,580 s each on 16 vCPUs (AMD EPYC, Intel Xeon).", "r²SCAN relaxation of the stack in our DFT code, 10 runs (236 atoms): 109 to 450 s each on 16 vCPUs (AMD EPYC, Intel Xeon)."]}